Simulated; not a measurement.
{"formula": "RbInS2", "space_group": "C2/c", "property": "relaxed structure and ground state", "method": {"name": "optB86b-vdW", "program": "VASP 6.6.1", "in_general": "The crystal is relaxed with density functional theory in VASP, a plane-wave PAW code, using optB86b-vdW, a nonlocal van der Waals functional, with spin. DFT starts from a learned potential's guess (PET-MAD or PET-OMat) where that lies near the starting structure, and from the starting structure too where the guess goes far. A few collinear magnetic orders are tried wherever a moment survives, and the relaxation keeps the starting symmetry unless such an order lowers it. All this is at 0 K, for perfectly ordered crystals, without zero-point energy, spin–orbit coupling or a Hubbard U. VASP gives the energies, forces and stresses, and our own optimiser moves the atoms and the cell, with the stress corrected for the finite cutoff."}, "values": {"volume_Å3_per_atom": 29.65, "density_g_per_cm3": 3.7, "formation_energy_eV_per_atom": -1.023, "band_gap_eV": 2.13, "least_direct_gap_eV": 2.13, "magnetic_order": "none"}, "structure": {"cell": {"a": 11.1, "b": 11.101, "c": 15.648, "beta": 100.24}, "sites": [["Rb", "8f", 0.0348, 0.1874, 0.388], ["Rb", "8f", 0.216, 0.438, 0.1143], ["In", "8f", 0.1016, 0.1882, 0.6593], ["In", "8f", 0.147, 0.4367, 0.8408], ["S", "4e", 0, 0.4266, 0.25], ["S", "4e", 0, 0.9485, 0.25], ["S", "8f", 0.0473, 0.3128, 0.94], ["S", "8f", 0.2027, 0.0624, 0.5612], ["S", "8f", 0.239, 0.1877, 0.2498]], "relaxed_in": "optB86b-vdW", "starting_structure": "a measured one from the Crystallography Open Database", "before_relaxation": {"space_group": "C2/c", "cell": {"a": 11.065, "b": 11.064, "c": 15.58, "beta": 100.24}, "sites": [["Rb", "8f", 0.0349, 0.1875, 0.3878], ["Rb", "8f", 0.2155, 0.4381, 0.1122], ["In", "8f", 0.1018, 0.1883, 0.6598], ["In", "8f", 0.1467, 0.4367, 0.8404], ["S", "4e", 0, 0.4285, 0.25], ["S", "4e", 0, 0.9464, 0.25], ["S", "8f", 0.0467, 0.3128, 0.938], ["S", "8f", 0.2034, 0.0625, 0.5638], ["S", "8f", 0.2412, 0.1878, 0.2498]]}}, "measured": ["Measured at an unlisted temperature: a = 11.065 Å, b = 11.064 Å, c = 15.580 Å and β = 100.24° (Huang et al., Journal of Solid State Chemistry 178, 2128, 2005; COD 1535651). The relaxed volume is 1.1% larger. In the measured cell, the relaxed fractional coordinates put every atom within 0.04 Å of its measured place."], "notes_on_the_results": {"notes": ["Relaxed RbInS₂: space group C2/c, 32 atoms in the primitive cell, 29.65 Å³ per atom, 3.70 g/cm³", "Neighbours: Rb1 has 8 S (6 at 3.30 to 3.40 and 2 at 4.00 Å) and 2 Rb at 3.92 and 3.93 Å. Rb2 has 8 S (6 at 3.33 to 3.48 and 2 at 4.00 to 4.02 Å), 2 Rb at 3.92 and 3.93 Å and 2 In at 4.01 Å. In1 and In2 have 4 S at 2.48 Å [InS₄ tetrahedron, angles 105 to 112°]. S1, S2 and S5 have 2 In at 2.48 Å (105° apart) and 4 Rb at 3.40 to 3.48 Å. S3 and S4 have 2 In at 2.48 Å (104 to 105° apart) and 4 Rb (2 at 3.30 to 3.34 and 2 at 4.00 to 4.02 Å). The shortest In–In distance is 3.90 Å.", "Formation energy: −1.023 eV per atom, from bcc Rb (space group Im-3m), tetragonal In (space group I4/mmm) and orthorhombic S₈ (space group Fddd).", "Magnetism: no moments survive from a start with parallel spins.", "Band gap (optB86b-vdW): 2.13 eV, direct, at Γ. The valence bands are as high at a point near k = (0.13, 0.13, −0.04), to within 0.01 eV. Here k is in the reciprocal axes of the conventional cell."]}, "run_times": {"this_calculation": ["The learned potential PET-MAD, first guess at the structure, which DFT may not use (32 atoms): 13 s on 4 vCPUs (AMD EPYC).", "VASP, optB86b-vdW single point, 2 runs (32 atoms): 7.6 min (24 k-points) and 9.8 min (9 k-points, spin-polarised, light settings) on 32 vCPUs (AMD EPYC).", "The learned potential PET-OMat, finite-difference Hessian to precondition DFT's relaxation (32 atoms): 11 s on 4 vCPUs (Intel Xeon).", "VASP, optB86b-vdW relaxation (32 atoms, 9 k-points, 4 steps): 19 min on 32 vCPUs (AMD EPYC).", "VASP, optB86b-vdW single point with band energies (32 atoms, 12 k-points, bands at 78 k-points): 67 min on 32 vCPUs (AMD EPYC).", "Together these used 55 vCPU-hours."]}}